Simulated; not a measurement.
{"formula": "C40H32N2O2", "space_group": "C2", "property": "band gap", "method": {"name": "HSE06, without phonons or spin–orbit coupling, but for the values that name the coupling", "program": "dft", "known_error": ""}, "notes": ["Coordinates of k are in the reciprocal axes of the conventional cell."], "structure": {"cell": {"a": 14.45, "b": 10.435, "c": 9.559, "beta": 99.45}, "sites": [["C", "4c", 0.0099, 0, 0.2465], ["C", "4c", 0.0174, 0.4741, 0.3372], ["C", "4c", 0.0181, 0.8678, 0.2802], ["C", "4c", 0.0309, 0.384, 0.4453], ["C", "4c", 0.0559, 0.0401, 0.8643], ["C", "4c", 0.0763, 0.4757, 0.2322], ["C", "4c", 0.0888, 0.8229, 0.4017], ["C", "4c", 0.1006, 0.8182, 0.9065], ["C", "4c", 0.1044, 0.2931, 0.4498], ["C", "4c", 0.1145, 0.9492, 0.945], ["C", "4c", 0.1214, 0.1992, 0.5579], ["C", "4c", 0.1472, 0.3879, 0.2352], ["C", "4c", 0.1565, 0.724, 0.9856], ["C", "4c", 0.1636, 0.2941, 0.3434], ["C", "4c", 0.1839, 0.9819, 0.0612], ["C", "4c", 0.1912, 0.1097, 0.5596], ["C", "4c", 0.2242, 0.759, 0.0974], ["C", "4c", 0.2357, 0.2016, 0.3498], ["C", "4c", 0.2385, 0.8888, 0.1356], ["C", "4c", 0.2491, 0.1101, 0.4546], ["H", "4c", 0.0562, 0.0671, 0.31], ["H", "4c", 0.0433, 0.6364, 0.7254], ["H", "4c", 0.0635, 0.141, 0.892], ["H", "4c", 0.0638, 0.5478, 0.1496], ["H", "4c", 0.0729, 0.7269, 0.4355], ["H", "4c", 0.0774, 0.1989, 0.6392], ["H", "4c", 0.0931, 0.8887, 0.4912], ["H", "4c", 0.1586, 0.8211, 0.3712], ["H", "4c", 0.145, 0.6243, 0.9554], ["H", "4c", 0.1916, 0.3893, 0.1537], ["H", "4c", 0.1923, 0.0818, 0.0917], ["H", "4c", 0.2024, 0.0378, 0.6427], ["H", "4c", 0.1946, 0.541, 0.5417], ["H", "4c", 0.2081, 0.4149, 0.7752], ["H", "4c", 0.2184, 0.7048, 0.7294], ["H", "4c", 0.2337, 0.1859, 0.8416], ["O", "4c", 0.0537, 0.558, 0.6675], ["N", "4c", 0.0354, 0.7809, 0.7945]], "relaxed_in": "r²SCAN+rVV10", "starting_structure": "a measured one from the Crystallography Open Database"}, "values": {"band_gap_eV": 2.85, "gap_type": "indirect", "valence_top_at": "zone-boundary point k = (1, 0, −0.5)", "conduction_bottom_at": "Γ", "least_direct_gap_eV": 2.89, "least_direct_gap_at": "Γ", "band_gap_with_spin_orbit_eV": 2.84}, "ground_state": {"method": "r²SCAN+rVV10", "program": "dft", "energy_above_hull_meV_per_atom": 154, "band_gap_eV": 2.14, "magnetic_order": "none"}, "notes_on_the_results": {"notes": ["The gap with spin–orbit coupling is HSE06's, less the 0.01 eV that the coupling takes from the gap in r²SCAN on this structure.", "The remaining notes are on the crystal's structure and ground state.", "Its volume ends 5% smaller than in the measured structure from which it began. The calculation leaves out thermal and zero-point expansion."]}, "run_times": {"this_property": ["HSE06 single point with band energies (76 atoms, 18 k-points, bands at 4 k-points): 37 s on 32 vCPUs (AMD EPYC).", "r²SCAN single point, 2 runs (76 atoms): 18 s (18 k-points) and 37 s (60 k-points) on 16 vCPUs (Intel Xeon).", "r²SCAN single point with band energies, 2 runs (76 atoms, 18 k-points): 31 s (bands at 20 k-points) and 50 s (bands at 54 k-points) on 16 vCPUs (Intel Xeon).", "r²SCAN+SOC single point with band energies (76 atoms, 18 k-points, with a search for the band edges over many further k-points): 4.2 min on 16 vCPUs (Intel Xeon).", "Together these used 2.1 vCPU-hours.", "Of these, the runs added for a study of the band edges with spin–orbit coupling (methods run: r²SCAN, r²SCAN+SOC) used 1.7 vCPU-hours.", "A calculation may also rest on runs that weren't added for it."]}}